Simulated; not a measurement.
{"material": "amorphous As₅Se₉₅", "family": "selector and phase-change alloys", "design": {"base": "Se", "second": "As", "second_percent": 5, "third": null, "third_percent": 0, "fourth": null, "fourth_percent": 0}, "nominal_atomic_percent": {"As": 5.0, "Se": 95.0}, "method": "One cell of this glass, which learned potentials quenched from the melt and DFT then relaxed. One cell's values scatter about the glass's. The melts were cooled under a load, which was chosen to bring six trial glasses near their measured densities. So fast a quench leaves more disorder than a real glass has, and the composition may really crystallise or unmix. The cells were relaxed in r²SCAN+rVV10 at one k-point, without spin, first by VASP and then more tightly by our DFT code, which moved this cell's atoms by up to 0.57 Å. The density, the neighbours, the spectrum and HSE06's levels are our DFT code's, of the cells as it left them. The moduli, the formation energy and any dielectric constant are VASP's, of the cells as VASP had left them. A cell counts as relaxed if no force is over 0.15 eV/Å. A learned potential proposes how the ions follow a strain or a field, and directions in which it slides are pinned. That can leave one cell's modulus a fifth too high. The moduli are Voigt's averages, an upper bound. Neighbours are counted within 0.4 Å of the sum of their covalent radii but not across four-membered rings, and their means are over the atoms. The mean bond length averages each kind of bond's median. The formation energy is from the elements' crystals and molecules, whose runs had their own cutoff and k-meshes, with no correction. The electrons' responses are plain r²SCAN's. The spectrum is our DFT code's, of independent electrons on a 2×2×2 mesh, with the empty bands raised by HSE06's shift. Tauc's line is fitted where α is 100,000 to 400,000 per cm. The index is at 1550 nm, from that spectrum alone. The index leaves out the defects' absorption, below the Tauc gap or under 0.25 eV in r²SCAN. From that cut up to the foot of the range of Tauc's fit, or to 0.2 eV above the cut if that is higher, ε₂ is capped by a curve of Tauc's form, (1 − cut/E)², which is scaled to meet the spectrum there, so that ε₂ falls to zero with no step. That shape is a choice. The cut, and the share of ε₂ that the cap keeps, are the whole glass's. A nearly gapless cell's index can be a fifth from the others'. In plain r²SCAN this cell's gap is 1.02 eV at Γ, but 0.93 eV on the spectrum's mesh, so a gap at Γ overstates its band gap.", "check_against_measurements": {"summary": "Against measurements on chalcogenide films and glasses, this method's mean error, and its root-mean-square error in a change, were: density 3% low and 4% (32 cases, and 1 with no value); Young's modulus 14% low and 20% (32 cases); index 7% high and 11% (18 cases); dielectric constant κ 4% high and 24% (8 cases, and 2 with no value); Tauc gap 22% low and 29% (27 cases). Over amorphous materials of all sorts, they were 1% high and 2% for 50 bond lengths, and 1% high and 13% for 53 coordination numbers. Between like materials the Tauc gap did no better than predicting no change. There were too few cases to judge dielectric constant κ. No formation energy or thermal conductivity was compared. The check didn't have the cap on the spectrum, or our DFT code's relaxation, spectra and levels, so the errors with those are untested.", "properties": {"density": {"bar": "met", "least_change_taken_as_resolved": "10%"}, "Young's modulus": {"bar": "missed, with an error in a change of 20%, against a bar of 13% and 44% for predicting no change", "least_change_taken_as_resolved": "22%"}, "refractive index": {"bar": "missed, with an error in a change of 11%, against a bar of 3.5% and 22% for predicting no change", "least_change_taken_as_resolved": "13%"}, "mean bond length": {"bar": "missed, with an error in a change of 2.7% among films, against a bar of 2% and 22% for predicting no change", "least_change_taken_as_resolved": "4%"}, "mean coordination number": {"bar": "missed, with an error in a change of 13% (15% among films), against a bar of 10% and 69% for predicting no change", "least_change_taken_as_resolved": "17%"}}, "failed": {"Tauc gap, between like materials": "an error in a change of 29%, against a bar of 9% and 24% for predicting no change"}}, "atoms_in_the_cell": {"As": 6, "Se": 95}, "density_g_per_cm3": 4.331, "youngs_modulus_gpa": null, "mean_coordination": 2.04, "mean_bond_length_angstrom": 2.368, "formation_energy_ev_per_atom": 0.076, "refractive_index": 2.752, "tauc_gap_ev": 1.544, "bulk_modulus_gpa": null, "shear_modulus_gpa": null, "electronic_dielectric_constant": 8.203, "hse06_gap_between_levels_at_gamma_ev": 1.391, "failures": ["It gave no ions' response. The learned potential, which proposes the ions' moves, kept sliding into other minima."], "structure_from_the_learned_potential": {"cubic_cell_side_angstrom": 14.711, "positions_angstrom": {"As": [[2.753, 7.387, 8.82], [6.869, 8.405, 6.896], [11.32, 12.525, 14.687], [8.709, 1.523, 8.19], [11.117, 1.141, 0.268], [12.694, 5.443, 0.048]], "Se": [[10.518, 8.396, 1.448], [1.361, 1.449, 10.752], [10.115, 7.372, 8.879], [1.622, 1.362, 4.55], [5.489, 14.037, 13.586], [8.221, 8.656, 13.221], [4.419, 0.22, 2.835], [1.104, 14.039, 11.756], [10.73, 8.69, 13.855], [4.026, 3.996, 5.941], [7.944, 0.313, 3.65], [0.317, 14.517, 7.239], [8.982, 11.022, 9.665], [11.485, 5.557, 11.774], [13.995, 10.304, 4.552], [12.768, 6.37, 6.47], [10.602, 11.87, 11.179], [3.561, 8.961, 13.465], [12.111, 14.436, 13.302], [1.916, 12.926, 7.996], [14.431, 2.616, 4.991], [1.873, 4.495, 6.772], [11.626, 7.664, 4.861], [7.608, 2.321, 14.578], [5.873, 0.773, 4.611], [10.735, 13.962, 1.806], [3.028, 4.215, 13.298], [13.895, 10.812, 13.367], [4.4, 1.27, 8.438], [5.069, 5.305, 13.075], [6.808, 11.628, 5.294], [3.743, 13.287, 6.656], [9.88, 3.196, 4.875], [3.96, 2.203, 1.703], [7.91, 9.577, 5.073], [12.34, 12.436, 9.668], [11.657, 2.068, 10.459], [1.535, 4.637, 10.063], [5.758, 1.649, 13.303], [3.693, 1.647, 10.657], [4.544, 9.354, 11.402], [14.158, 9.249, 8.591], [9.302, 1.064, 13.42], [3.846, 7.103, 1.424], [0.303, 0.358, 0.716], [1.488, 5.647, 12.231], [13.985, 4.849, 9.312], [13.358, 8.569, 13.499], [13.232, 2.739, 8.746], [9.977, 10.575, 2.22], [5.047, 11.796, 3.716], [9.605, 4.981, 13.055], [13.287, 3.292, 13.766], [7.696, 10.757, 14.011], [13.59, 12.561, 4.166], [13.456, 5.284, 2.357], [5.078, 12.692, 10.027], [7.672, 2.316, 10.224], [10.66, 0.419, 9.181], [5.309, 3.379, 7.786], [4.618, 8.387, 6.091], [12.806, 1.443, 3.692], [7.382, 14.207, 8.053], [1.977, 10.0, 2.998], [10.391, 5.107, 0.64], [1.585, 6.817, 6.767], [0.264, 2.664, 0.76], [4.327, 10.687, 0.197], [3.376, 11.359, 10.892], [11.059, 5.509, 7.845], [11.47, 7.717, 10.832], [9.001, 12.467, 7.836], [11.186, 1.323, 5.362], [6.278, 4.778, 3.173], [8.746, 4.374, 10.164], [14.282, 11.223, 9.936], [0.874, 8.192, 10.134], [2.278, 11.348, 1.137], [1.986, 14.407, 13.902], [6.605, 13.018, 11.802], [8.051, 6.118, 3.958], [4.446, 6.2, 3.519], [5.145, 4.851, 10.686], [6.927, 6.036, 9.916], [1.816, 6.094, 0.968], [7.699, 6.211, 6.285], [0.109, 7.181, 2.326], [7.695, 10.617, 1.663], [11.877, 9.817, 5.656], [13.218, 13.319, 6.376], [2.179, 3.122, 3.015], [3.003, 11.597, 4.845], [8.789, 2.359, 2.922], [3.618, 9.463, 7.93], [13.426, 11.689, 0.806]]}}, "structure_relaxed_by_dft": {"cubic_cell_side_angstrom": 14.5, "positions_angstrom": {"As": [[2.744, 7.301, 8.868], [6.842, 8.37, 6.859], [10.925, 12.235, 0.012], [8.569, 1.539, 8.145], [11.019, 1.074, 0.475], [12.564, 5.107, 14.328]], "Se": [[9.688, 8.129, 1.292], [1.477, 1.377, 10.693], [10.078, 7.324, 8.684], [1.616, 1.502, 4.627], [5.987, 13.862, 13.273], [7.996, 8.594, 12.594], [4.247, 0.455, 2.827], [1.422, 13.788, 11.82], [10.183, 8.479, 13.517], [4.071, 4.134, 5.716], [7.788, 0.351, 3.414], [0.212, 14.313, 7.552], [9.274, 10.827, 9.211], [11.482, 5.427, 11.479], [13.653, 10.269, 4.679], [12.66, 6.621, 6.038], [10.553, 11.702, 10.994], [2.402, 9.163, 13.066], [12.044, 14.14, 13.346], [1.912, 12.729, 7.974], [14.114, 2.646, 5.014], [1.914, 4.514, 6.58], [11.517, 7.573, 4.181], [7.689, 2.583, 14.193], [5.803, 0.896, 4.534], [10.386, 13.593, 1.896], [3.108, 4.017, 13.047], [13.878, 10.197, 13.872], [4.441, 1.248, 8.138], [4.981, 5.408, 12.802], [6.8, 11.48, 5.021], [3.455, 13.258, 6.308], [9.732, 3.157, 4.806], [3.88, 2.483, 1.749], [7.735, 9.337, 4.836], [12.495, 12.547, 9.956], [11.435, 2.143, 10.385], [1.543, 4.412, 9.824], [5.655, 1.674, 13.329], [3.804, 1.566, 10.377], [4.319, 9.016, 11.813], [14.152, 9.442, 8.674], [9.35, 1.153, 13.235], [3.92, 6.957, 1.054], [0.652, 0.227, 0.9], [1.36, 5.261, 12.074], [13.84, 4.764, 9.011], [13.261, 7.964, 13.894], [12.922, 2.689, 8.55], [9.113, 10.342, 1.97], [4.954, 11.644, 3.536], [9.516, 4.87, 12.656], [12.986, 2.862, 13.532], [7.425, 10.785, 13.251], [13.494, 12.573, 4.373], [13.373, 5.199, 2.158], [5.312, 12.422, 9.851], [7.547, 2.35, 10.187], [10.469, 0.4, 9.214], [5.312, 3.393, 7.567], [4.572, 8.595, 6.142], [12.599, 1.313, 3.731], [7.435, 13.94, 7.661], [1.974, 8.374, 3.693], [10.263, 5.019, 0.489], [1.636, 6.825, 6.754], [0.199, 2.512, 0.932], [3.218, 10.374, 0.514], [3.858, 11.404, 11.265], [11.064, 5.612, 7.41], [11.498, 7.608, 10.554], [9.247, 12.387, 7.482], [10.934, 1.225, 5.367], [6.269, 4.79, 3.051], [8.713, 4.34, 9.846], [14.387, 11.233, 10.247], [0.736, 7.945, 10.1], [1.524, 10.011, 2.092], [2.402, 14.318, 13.891], [7.029, 13.507, 11.221], [8.049, 6.049, 3.968], [4.496, 6.355, 3.267], [5.117, 4.83, 10.437], [6.874, 6.047, 9.652], [1.921, 5.839, 0.759], [7.553, 6.1, 6.269], [0.15, 7.217, 1.864], [6.954, 10.507, 1.037], [11.298, 9.793, 4.839], [12.917, 13.16, 6.587], [1.988, 3.257, 3.042], [2.963, 11.509, 4.757], [8.695, 2.406, 2.768], [3.589, 9.441, 8.079], [12.8, 11.273, 1.169]]}}, "structure_as_vasp_had_left_it": {"cubic_cell_side_angstrom": 14.509, "positions_angstrom": {"As": [[2.665, 7.33, 8.709], [6.777, 8.366, 6.925], [10.954, 12.27, 14.389], [8.587, 1.696, 8.19], [11.038, 1.096, 0.45], [12.586, 5.177, 14.415]], "Se": [[9.745, 8.17, 1.408], [1.426, 1.397, 10.709], [10.015, 7.383, 8.889], [1.639, 1.409, 4.594], [5.928, 13.845, 13.274], [7.901, 8.588, 12.771], [4.284, 0.376, 2.787], [1.321, 13.802, 11.803], [10.12, 8.522, 13.619], [4.032, 4.028, 5.744], [7.82, 0.27, 3.408], [0.189, 14.243, 7.436], [9.454, 10.921, 8.676], [11.459, 5.463, 11.612], [13.658, 10.043, 4.488], [12.577, 6.591, 6.23], [10.521, 11.611, 10.661], [2.568, 9.062, 12.997], [12.002, 14.215, 13.241], [1.978, 12.817, 8.03], [14.139, 2.539, 4.978], [1.877, 4.424, 6.622], [11.412, 7.472, 4.354], [7.64, 2.527, 14.307], [5.824, 0.784, 4.523], [10.427, 13.572, 1.808], [3.095, 4.033, 13.116], [13.981, 10.222, 13.788], [4.462, 1.245, 8.229], [4.976, 5.408, 12.853], [6.781, 11.502, 5.088], [3.523, 13.285, 6.35], [9.796, 3.002, 4.879], [3.915, 2.417, 1.737], [7.774, 9.379, 4.966], [12.515, 12.623, 9.893], [11.468, 2.188, 10.432], [1.523, 4.495, 9.918], [5.679, 1.67, 13.284], [3.756, 1.584, 10.444], [4.355, 9.025, 11.566], [14.089, 9.519, 8.552], [9.34, 1.181, 13.258], [3.97, 6.969, 1.103], [0.553, 0.237, 0.887], [1.36, 5.318, 12.184], [13.822, 4.838, 9.119], [13.289, 8.032, 13.804], [12.954, 2.749, 8.606], [9.15, 10.378, 2.081], [4.942, 11.588, 3.588], [9.509, 4.905, 12.811], [13.002, 2.942, 13.562], [7.284, 10.75, 13.473], [13.593, 12.363, 4.277], [13.453, 5.253, 2.225], [5.396, 12.458, 9.792], [7.525, 2.41, 10.249], [10.472, 0.489, 9.226], [5.293, 3.398, 7.615], [4.552, 8.491, 6.059], [12.647, 1.167, 3.705], [7.435, 14.134, 7.626], [2.125, 8.751, 3.585], [10.302, 5.05, 0.619], [1.588, 6.737, 6.605], [0.206, 2.543, 0.93], [3.45, 10.408, 0.321], [3.851, 11.409, 11.084], [10.982, 5.638, 7.642], [11.464, 7.674, 10.739], [9.317, 12.718, 7.194], [11.0, 1.051, 5.355], [6.276, 4.774, 3.138], [8.677, 4.416, 9.997], [14.373, 11.255, 10.183], [0.631, 7.959, 9.922], [1.686, 10.233, 1.864], [2.289, 14.255, 13.896], [7.078, 13.408, 11.3], [8.058, 6.025, 4.071], [4.525, 6.351, 3.318], [5.062, 4.88, 10.479], [6.826, 6.111, 9.744], [1.944, 5.879, 0.854], [7.535, 6.105, 6.364], [0.188, 7.26, 1.93], [6.94, 10.426, 1.264], [11.289, 9.733, 4.86], [13.026, 12.893, 6.522], [2.035, 3.195, 3.052], [2.953, 11.511, 4.832], [8.725, 2.342, 2.825], [3.415, 9.462, 7.849], [12.852, 11.336, 1.03]]}}, "notes_on_the_results": {"why_null": "Values of youngs_modulus_gpa, bulk_modulus_gpa and shear_modulus_gpa that aren't known to be sound are left out."}, "run_times": ["melt and quench on a learned NEP in LAMMPS, and an anneal on PET-MAD-S 1.6, 6 runs (97 to 101 atoms): 695 to 1,061 s each on 4 vCPUs (AMD EPYC, Intel Xeon).", "r²SCAN+rVV10 relaxation in our DFT code, 6 runs (97 to 101 atoms): 85 to 914 s each on 8 vCPUs (AMD EPYC, Intel Xeon).", "r²SCAN optical spectrum and HSE06 levels in our DFT code, 6 runs (97 to 101 atoms): 119 to 436 s each on 16 vCPUs (AMD EPYC, Intel Xeon)."]}